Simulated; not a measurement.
{"formula": "SrMgAu4Al2", "space_group": "R-3m", "property": "electric field gradients and quadrupole couplings", "method": {"name": "r²SCAN", "program": "dft", "known_error": "These runs use's own PAW data, which differ from the ground state's."}, "notes": ["The gradients are for atoms at rest. Vzz is the tensor's principal value of largest size. A coupling is the size of eQVzz/h, for the isotope's tabulated quadrupole moment Q (Stone, IAEA, INDC(NDS)-0833, 2021). A site's number counts its element's sites in the structure's order.", "Spin–orbit coupling is left out, which can move the gradients at and beside Au. In our tests it moved some heavy elements' by next to nothing, and Bi's in Bi₂Se₃ by over half."], "caution": "Some of these results are doubtful; see the notes after them.", "values": {"sites": {"Sr": {"Vzz_1e21_V_per_m2": -0.5, "asymmetry": 0.0, "isotope": "87Sr", "quadrupole_coupling_size_MHz": 3.72, "highest_NQR_line_MHz": 0.62}, "Mg": {"Vzz_1e21_V_per_m2": 0.52, "asymmetry": 0.0, "isotope": "25Mg", "quadrupole_coupling_size_MHz": 2.49, "highest_NQR_line_MHz": 0.747}, "Au1": {"Vzz_1e21_V_per_m2": 2.02, "asymmetry": 0.0, "Vzz_axis": "along c (towards a neighbouring Al)", "isotope": "197Au", "quadrupole_coupling_size_MHz": 26.8, "highest_NQR_line_MHz": 13.4}, "Au2": {"Vzz_1e21_V_per_m2": 12.0, "asymmetry": 0.0, "Vzz_axis": "along c (towards a neighbouring Mg)", "isotope": "197Au", "quadrupole_coupling_size_MHz": 158, "highest_NQR_line_MHz": 79.2}, "Al": {"Vzz_1e21_V_per_m2": 1.25, "asymmetry": 0.0, "isotope": "27Al", "quadrupole_coupling_size_MHz": 4.45, "highest_NQR_line_MHz": 1.33}}}, "structure": {"cell": {"a": 4.453, "c": 28.079}, "sites": [["Sr", "3a", 0, 0, 0], ["Mg", "3b", 0, 0, 0.5], ["Au", "6c", 0, 0, 0.134], ["Au", "6c", 0, 0, 0.4044], ["Al", "6c", 0, 0, 0.237]], "relaxed_in": "r²SCAN", "starting_structure": "a calculated one from the Alexandria database"}, "ground_state": {"method": "r²SCAN", "program": "dft", "energy_above_hull_meV_per_atom": 106, "magnetic_order": "none"}, "notes_on_the_results": {"notes": ["By Löwdin's projections in the DFT code, Au1's d orbitals hold 9.71 electrons, and dxy + dx²−y² − (dxz + dyz)/2 − dz² is 0.00, with z along the axis of Vzz; Au2's d orbitals hold 9.66 electrons, and dxy + dx²−y² − (dxz + dyz)/2 − dz² is −0.06, with z along the axis of Vzz. These counts move charge from anions to cations, so they compare only between sites with like neighbours, and to about 0.03 electron. A positive imbalance makes Vzz more positive, but uneven p orbitals, which aren't counted, often outweigh it.", "The gradient at Au1 and Au2 is less sure than the known error says. Those of linear gold(I) were 11 to 38% too small, and those of square-planar gold(III) up to 1.9 mm/s off, most of all where the measured one is near zero.", "At Sr, Mg and Al, a coarser mesh of k-points may change the gradient by up to a quarter, or by 0.04 × 10²¹ V/m² where it is small."]}, "run_times": {"this_property": ["r²SCAN single point with electric field gradients (8 atoms, 2,700 k-points): 37 s on 4 vCPUs (Intel Xeon).", "r²SCAN single point with electric field gradients on a coarser k-mesh as a check (8 atoms, 1,372 k-points): 40 s on 4 vCPUs (Intel Xeon).", "r²SCAN single point (8 atoms, 722 k-points): 29 s on 4 vCPUs (Intel Xeon).", "Together these used 7.1 vCPU-minutes."]}}